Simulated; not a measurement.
{"formula": "Y3AlTe", "space_group": "C2/m", "property": "electric field gradients and quadrupole couplings", "method": {"name": "r²SCAN+rVV10", "program": "dft", "known_error": "In our tests on 74 crystals, none a known magnet or with a U, 83 quadrupole couplings lay typically 10% from the measured ones, but small ones can be far off, and in four salts with nearly degenerate d orbitals Fe's Mössbauer splittings were mostly 1.6 to 3 times too large."}, "notes": ["The gradients are for atoms at rest. Vzz is the tensor's principal value of largest size. A coupling is the size of eQVzz/h, for the isotope's tabulated quadrupole moment Q (Stone, IAEA, INDC(NDS)-0833, 2021). A site's number counts its element's sites in the structure's order.", "Spin–orbit coupling is left out, which can move the gradients at and beside Te. In our tests it moved some heavy elements' by next to nothing, and Bi's in Bi₂Se₃ by over half.", "The gradients are those of the magnetic state, whose order, uneven filling of the orbitals or slight distortion can give a site a gradient or an asymmetry that the structure's symmetry forbids. Where it makes a site's atoms differ, the largest is given. An NQR line leaves out the hyperfine field of that order, which would split it."], "caution": "Some of these results are doubtful; see the notes after them.", "structure": {"cell": {"a": 13.62, "b": 4.364, "c": 11.793, "beta": 124.92}, "sites": [["Y", "4i", 0.0299, 0, 0.1717], ["Y", "4i", 0.2028, 0, 0.6028], ["Y", "4i", 0.2904, 0, 0.1367], ["Al", "4i", 0.3816, 0, 0.938], ["Te", "4i", 0.4375, 0, 0.6168]], "relaxed_in": "r²SCAN+rVV10", "starting_structure": "a calculated one from the Alexandria database"}, "values": {"sites": {"Y1": {"Vzz_1e21_V_per_m2": -2.77, "asymmetry": 0.34}, "Y2": {"Vzz_1e21_V_per_m2": 7.97, "asymmetry": 0.65}, "Y3": {"Vzz_1e21_V_per_m2": -5.21, "asymmetry": 0.87}, "Al": {"Vzz_1e21_V_per_m2": 1.22, "asymmetry": 0.35, "Vzz_axis": "at 13° to its shortest bond (to Al)", "isotope": "27Al", "quadrupole_coupling_size_MHz": 4.32, "highest_NQR_line_MHz": 1.26}, "Te": {"Vzz_1e21_V_per_m2": -4.33, "asymmetry": 0.49}}}, "ground_state": {"method": "r²SCAN+rVV10", "program": "dft", "energy_above_hull_meV_per_atom": 105, "magnetic_order": "antiferromagnetic"}, "notes_on_the_results": {"notes": ["By Löwdin's projections, Al's p orbital along the axis of Vzz holds 0.84 electrons, and the two across it 0.94 each on average. These counts move charge from anions to cations, so they compare only between sites with like neighbours, and to about 0.03 electron. In our tests an imbalance of under 0.2 electron followed the gradient poorly.", "At Y1, Y2, Y3 and Te, a coarser mesh of k-points may change the gradient by up to a quarter, or by 0.04 × 10²¹ V/m² where it is small.", "Where the asymmetry is near 1, Vzz's sign and axis say little.", "The remaining notes are on the crystal's structure and ground state.", "Only some starts reach its moments, and DFT often gives such a metal moments that the real one lacks, so this one's may not be real."]}, "run_times": {"this_property": ["r²SCAN+rVV10 single point with electric field gradients, 2 runs (20 atoms, spin-polarised): 98 s (168 k-points) and 3.6 min (360 k-points) on 16 vCPUs.", "r²SCAN+rVV10 single point (20 atoms, 168 k-points, spin-polarised): 2.9 min on 16 vCPUs (Intel Xeon).", "Together these used 2.2 vCPU-hours."]}}